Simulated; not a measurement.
{"material": "A free film of wurtzite (P6₃mc) AlN with (11-20) faces, 3 layers of cations thick, at its crystal's own lattice, bare", "series": ["A free film of wurtzite (P6₃mc) AlN with (11-20) faces, at its crystal's own lattice, bare. What changes is the thickness.", "A free film of a compound in the phase wurtzite (P6₃mc) with (11-20) faces, 3 layers of cations thick, at its crystal's own lattice, bare. What changes is the compound."], "method": "Plane-wave PAW DFT in VASP 6.6.1, with static nuclei and a 600 eV cutoff, on a neutral periodic film of Al6N6 with 14 Å of vacuum and a dipole correction. It was cut from the crystal's r²SCAN+rVV10 structure (indexed on a cell of 3.102, 3.102 and 4.970 Å at 90.0°, 90.0° and 120.0°), with a face of 4.970 × 5.372 Å at 90.0°. Energies are on a 2×3 k-mesh that is shifted off Γ. Levels are on a 4×4 one with Γ, which can miss a band's edge, and so are HSE06's energies, as differences from r²SCAN+rVV10's. One-shot HSE06 is HSE06's energy and levels on r²SCAN+rVV10's orbitals, without self-consistency. There is no vibrational energy, substrate or electrode. The learned potential PET-MAD, with an electrostatic term of ours, relaxed 178 arrangements of a face on 1 cut between the layers of cations, with the inside held, and then 10 whole films. With its steps, r²SCAN+rVV10 relaxed 1 structure. No larger cell was searched, and no other phase unless the film fell into it. Every atom was free, with no symmetry. The other functionals' values are single points on that structure and on its crystal's. By our own marks, a film keeps its phase if at most a twentieth of its middle layers' bonds break, as few are new, and as vectors they lie within 0.28 Å of the crystal's on average. A bond that moves by over 1.2 Å counts as broken.", "known_errors": ["r²SCAN+rVV10's bare surface energies, as means over Wulff shapes, against 17 measured on oxides, nearly all by calorimetry on powders: 28% off on average (our mark is 25%), and 7 are too large in size; the changes between them are 79% off (mark 50%), and 37 of 49 go the right way. This missed our marks. The measurements disagree too: monoclinic ZrO2 has 3.45 J/m² by its heat of solution (Radha et al., 2009), and 1.93 by that of adsorbing water (Drazin and Castro, 2015).", "r²SCAN+rVV10's shifts of the outer atoms, against 18 from diffraction on TiO2, Al2O3, MgO and ZnO: 64% off on average (our mark is 40%), and 12 are too large in size; 16 of 18 have the right sign. This missed our marks.", "The crystals' ionisation energies in HSE06, one-shot or self-consistent, against 9 from photoemission on oxides and GaN: 7% off on average (our mark is 10%), and 3 are too large in size; the changes between them are 71% off (mark 50%), and 24 of 27 go the right way. This missed our marks.", "A search with twice the effort, from another seed, found a lower form, by over 0.02 J/m², in 0 of 40 bare films that keep their phase. The largest gain was 0.00 J/m², or 0% of their mean surface energy.", "The records give the forms so found, but a film with no such start may have missed as much.", "In PBEsol, Quantum ESPRESSO's energies for each area differ from VASP's by 1.1% on average, in 82 of our bare films.", "On average over the 39 of our bare AlN films that had both, one-shot HSE06 differs from self-consistent HSE06 by 0.2% in the energy for each area, +0.12 eV (+1.9%) in the ionisation energy and +0.01 eV (+0.3%) in the gap."], "thickness_at_the_crystal's_density_nm": 0.47, "r²SCAN+rVV10_phase": "Of the 8 bonds that its middle has as cut, it has broken 0, and it has made 0 new. As vectors they lie 0.13 Å from the crystal's. The coordination there is 4.0. So it keeps its phase.", "energies": {"about": "The film's energy over that of its crystal, for the area of its two faces, so it's their mean.", "surface_energy_J_per_m2": {"r²SCAN+rVV10": 2.809, "r²SCAN": 2.63, "PBEsol": 2.523, "LDA": 2.666, "one-shot HSE06": 2.542, "HSE06": 2.536, "spread_as_percent_of_the_main_value": 10}, "the_compound's_usual_phase": "wurtzite (P6₃mc)", "the_film's_energy_over_that_phase's_crystal_meV_per_cation": {"r²SCAN+rVV10": 1560.5, "r²SCAN": 1461.0, "PBEsol": 1401.3, "LDA": 1480.9, "one-shot HSE06": 1412.1, "HSE06": 1408.7}}, "r²SCAN+rVV10_stress": {"about": "The film's stress beyond its crystal's, as the mean of its two faces. It's positive where a face would shrink, and x is along the cell's first axis.", "surface_stress_N_per_m": {"xx": -0.14, "yy": -0.06, "xy": 0.0}}, "r²SCAN+rVV10_polarisation": {"cations'_mean_shift_against_the_anions_along_x_y_and_the_normal_A": {"in_the_crystal": [0.588, 0.0, 0.0], "in_the_film's_middle": [0.588, 0.0, 0.0]}, "about_that_shift": "The film's is the crystal's, plus the mean change in each middle cation's offset from the centre of the 5 anions that are its nearest in the unstrained crystal.", "that_shift_in_the_middle_along_the_crystal's_as_percent_of_it": 100}, "levels_eV": {"the_top's_vacuum_over_the_bottom's": {"r²SCAN+rVV10": 0.0, "r²SCAN": 0.0, "PBEsol": 0.0, "LDA": 0.0, "HSE06": 0.0}, "about_the_edges": "Against the vacuum beside each face. The film's own edges are its last filled and first empty levels, wherever in the film they lie. The crystal's edges are those of the bulk, placed by the mean potential at the middle layers' cations, so they leave out surface states and confinement.", "the_film's_own_edges": {"r²SCAN+rVV10": {"top": {"ionisation_energy": 5.56, "electron_affinity": 3.03}, "bottom": {"ionisation_energy": 5.56, "electron_affinity": 3.04}, "gap": 2.52}, "one-shot HSE06": {"top": {"ionisation_energy": 6.12, "electron_affinity": 2.9}, "bottom": {"ionisation_energy": 6.12, "electron_affinity": 2.91}, "gap": 3.22}, "HSE06": {"top": {"ionisation_energy": 6.02, "electron_affinity": 2.78}, "bottom": {"ionisation_energy": 6.02, "electron_affinity": 2.79}, "gap": 3.23}}, "the_crystal's_edges": {"r²SCAN+rVV10": {"top": {"ionisation_energy": 5.97, "electron_affinity": 1.05}, "bottom": {"ionisation_energy": 5.98, "electron_affinity": 1.06}, "gap": 4.92}, "one-shot HSE06": {"top": {"ionisation_energy": 6.54, "electron_affinity": 0.94}, "bottom": {"ionisation_energy": 6.54, "electron_affinity": 0.95}, "gap": 5.6}, "HSE06": {"top": {"ionisation_energy": 6.41, "electron_affinity": 0.77}, "bottom": {"ionisation_energy": 6.41, "electron_affinity": 0.78}, "gap": 5.64}}}, "r²SCAN+rVV10_structure": {"about": "Coordinations are Hoppe's effective ones, with their weighted bond lengths. An anion's charge is Bader's, with its hydrogens'. A face's anions are those down to 1.2 Å under its outer layer of cations.", "space_group_within_0.05_A": "Pmc2_1", "its_cut_leaves_two_like_faces": true, "the_crystal": {"coordination": 4.0, "bond_A": 1.888, "bader_charge_e": 2.41, "anions": ["2 N on 4 cations at 1.89 Å, -2.41 e"]}, "layers_of_cations_from_the_top": {"coordination": [3.0, 4.0, 3.0], "bond_A": [1.817, 1.886, 1.817], "bader_charge_e": [2.34, 2.42, 2.34]}, "spacings_between_them_A": [1.399, 1.398], "their_changes_from_the_crystal's_percent": [-9.8, -9.8], "each_face's_anions_and_any_foreign_ones_inside": {"top": ["2 N on 3 cations at 1.82 Å, -2.34 e"], "bottom": ["2 N on 3 cations at 1.82 Å, -2.34 e"]}, "cell_A": [[4.97, 0.0, 0.0], [0.0, 5.372, 0.0], [0.0, 0.0, 17.1]], "fractional_positions": {"N": "0.3782 0.3217 0.5904; 0.8783 0.6608 0.5904; 0.3815 0.8228 0.5000; 0.8814 0.1596 0.5000; 0.3782 0.3217 0.4096; 0.8783 0.6609 0.4096", "Al": "0.5212 0.6285 0.5818; 0.0211 0.3541 0.5818; 0.4984 0.1549 0.5000; 0.9985 0.8276 0.5000; 0.0212 0.3542 0.4183; 0.5212 0.6284 0.4182"}}, "run_times": ["a crystal's r²SCAN+rVV10 relaxation in VASP, with steps from PET-MAD, 4 runs (2 to 4 atoms): 84 to 162 s each on 8 vCPUs (AMD EPYC).", "a search of the faces with the learned potential PET-MAD, 2 runs (12 atoms): 54 to 119 s each on 16 vCPUs (AMD EPYC, Intel Xeon).", "a film's r²SCAN+rVV10 relaxation in VASP, with steps from PET-MAD (12 atoms): 204 s on 8 vCPUs (Intel Xeon).", "a film's single points in VASP, in r²SCAN+rVV10, r²SCAN, PBEsol and the LDA, with Bader's charges by critic2 (12 atoms): 274 s on 8 vCPUs (Intel Xeon).", "a film's one-shot HSE06 single point in VASP, after one in r²SCAN+rVV10 (12 atoms): 144 s on 16 vCPUs (AMD EPYC).", "a film's HSE06 single point in VASP, after one in r²SCAN+rVV10 (12 atoms): 442 s on 16 vCPUs (Intel Xeon).", "a crystal's single points in VASP, in r²SCAN+rVV10, r²SCAN, PBEsol and the LDA, with Bader's charges by critic2, 2 runs (4 atoms): 127 to 229 s each on 8 vCPUs (AMD EPYC, Intel Xeon).", "a crystal's one-shot HSE06 single point in VASP, after one in r²SCAN+rVV10, 2 runs (4 atoms): 73 to 125 s each on 8 vCPUs (AMD EPYC, Intel Xeon).", "a crystal's HSE06 single point in VASP, after one in r²SCAN+rVV10 (4 atoms): 448 s on 32 vCPUs (AMD EPYC).", "a crystal's HSE06 single point in VASP, after one in r²SCAN+rVV10 (4 atoms): 232 s on 16 vCPUs (AMD EPYC).", "a crystal's r²SCAN+rVV10 relaxation in VASP, with steps from PET-MAD (8 atoms): 309 s on 16 vCPUs (AMD EPYC)."]}